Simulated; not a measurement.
{"material": "amorphous Bi₅₈W₁₈Nb₁₂Ta₁₂ oxide", "family": "optical oxide films and glasses", "design": {"base": "Bi", "second": "Ta", "second_percent": 12, "third": "Nb", "third_percent": 12, "fourth": "W", "fourth_percent": 18}, "nominal_atomic_percent": {"Bi": 19.27, "Nb": 3.99, "O": 66.78, "Ta": 3.99, "W": 5.98}, "method": "One cell of this glass, which learned potentials quenched from the melt and DFT then relaxed. One cell's values scatter about the glass's. Springs kept the hot anions from pairing. So fast a quench leaves more disorder than a real glass has, and the composition may really crystallise or unmix. VASP then calculated the cells in r²SCAN+rVV10 at one k-point, without spin. A learned potential proposes how the ions follow a strain or a field, and directions in which it slides are pinned. That can leave one cell's modulus a fifth too high. The moduli are Voigt's averages, an upper bound. Neighbours are counted within 1.32 times the cation's usual distance to its three nearest anions, and their means are over the cations. The mean bond length averages each kind of bond's median. The formation energy is from the elements' crystals and molecules, with no correction. The electrons' responses are plain r²SCAN's. The spectrum is of independent electrons on a finer mesh, with the empty bands raised by HSE06's shift. Tauc's line is fitted where α is 30,000 to 200,000 per cm, and no gap is given where it ends well below the cells' lowest transitions. The index is at 633 nm, from ε∞ in a finite field, with that spectrum's dispersion.", "check_against_measurements": {"summary": "Against measurements on dense films and bulk glasses of oxides and oxynitrides, this method's mean error, and its root-mean-square error in a change, were: density 1% low and 5% (45 cases); Young's modulus 18% low and 21% (29 cases); index 1% high and 3% (34 cases); dielectric constant κ 3% low and 37% (76 cases); Tauc gap 13% low and 23% (31 cases, and 1 with no value). Over amorphous materials of all sorts, they were 1% high and 2% for 50 bond lengths, and 1% high and 13% for 53 coordination numbers. No formation energy or thermal conductivity was compared.", "properties": {"density": {"bar": "met", "least_change_taken_as_resolved": "12%"}, "Young's modulus": {"bar": "missed, with an error in a change of 21% (23% among films), against a bar of 11% and 64% for predicting no change", "least_change_taken_as_resolved": "26%"}, "refractive index": {"bar": "missed, with an error in a change of 4.1% among films, against a bar of 3.5% and 19% for predicting no change", "least_change_taken_as_resolved": "7%"}, "dielectric constant κ": {"bar": "missed, with an error in a change of 37% (45% among films), against a bar of 15% and 90% for predicting no change", "least_change_taken_as_resolved": "57%"}, "Tauc gap": {"bar": "missed, with an error in a change of 23%, against a bar of 9% and 39% for predicting no change", "least_change_taken_as_resolved": "26%"}, "mean bond length": {"bar": "missed, with an error in a change of 2.7% among films, against a bar of 2% and 22% for predicting no change", "least_change_taken_as_resolved": "4%"}, "mean coordination number": {"bar": "missed, with an error in a change of 13% (15% among films), against a bar of 10% and 69% for predicting no change", "least_change_taken_as_resolved": "17%"}}}, "atoms_in_the_cell": {"Bi": 20, "Nb": 4, "O": 68, "Ta": 4, "W": 6}, "density_g_per_cm3": 7.457, "youngs_modulus_gpa": 55.677, "mean_coordination": 5.588, "mean_bond_length_angstrom": 2.167, "formation_energy_ev_per_atom": -2.028, "bulk_modulus_gpa": 47.37, "shear_modulus_gpa": 21.347, "hse06_gap_between_levels_at_gamma_ev": 3.478, "failures": ["It gave no response to a field. The electrons didn't reach self-consistency."], "structure_from_the_learned_potential": {"cubic_cell_side_angstrom": 11.969, "positions_angstrom": {"Bi": [[8.156, 2.395, 1.036], [5.497, 8.837, 0.44], [0.114, 4.488, 11.695], [11.804, 5.937, 5.715], [6.024, 8.663, 3.807], [5.798, 7.458, 8.625], [3.359, 2.414, 2.277], [7.155, 11.829, 6.118], [4.498, 1.666, 7.897], [2.367, 10.296, 1.809], [0.865, 2.101, 8.128], [9.897, 2.369, 6.155], [5.607, 11.721, 2.532], [8.544, 6.277, 11.391], [6.657, 4.261, 7.597], [9.924, 0.215, 8.98], [1.111, 0.315, 4.834], [2.089, 6.242, 2.809], [9.015, 10.382, 1.265], [11.961, 9.639, 7.648]], "Nb": [[0.21, 9.066, 4.082], [10.239, 7.003, 2.299], [8.051, 6.355, 5.286], [8.425, 9.1, 9.683]], "O": [[6.04, 10.819, 4.473], [11.214, 4.019, 4.164], [5.155, 11.249, 11.902], [4.697, 3.716, 5.286], [1.574, 11.511, 11.662], [10.613, 8.86, 3.018], [4.319, 4.604, 2.29], [10.58, 3.031, 1.621], [5.478, 7.161, 1.79], [1.095, 8.786, 9.698], [11.838, 8.095, 5.711], [6.546, 6.134, 3.956], [9.581, 10.139, 8.564], [8.385, 3.046, 7.801], [7.019, 9.1, 8.336], [9.26, 0.505, 6.934], [9.022, 7.817, 1.094], [1.25, 3.972, 6.835], [6.977, 7.626, 10.526], [2.15, 2.751, 4.054], [7.882, 4.871, 9.492], [11.875, 11.713, 8.458], [3.322, 0.162, 2.496], [11.934, 1.509, 6.278], [4.657, 11.542, 7.352], [3.802, 1.432, 10.524], [2.155, 10.086, 7.303], [6.026, 2.032, 0.299], [4.529, 9.706, 2.258], [8.872, 2.445, 10.832], [7.656, 1.357, 4.629], [6.915, 3.629, 2.984], [3.203, 8.496, 11.88], [0.541, 8.774, 0.49], [1.959, 8.559, 3.509], [1.126, 4.264, 2.118], [9.583, 7.747, 9.94], [11.624, 1.397, 3.671], [9.174, 6.173, 3.521], [10.73, 2.72, 8.28], [0.1, 1.854, 10.617], [0.967, 6.519, 7.678], [6.045, 1.728, 6.467], [9.652, 5.935, 6.163], [0.682, 10.793, 3.164], [10.779, 5.788, 0.976], [6.987, 6.316, 7.056], [2.291, 5.431, 4.741], [3.075, 6.568, 9.449], [8.034, 0.346, 1.446], [0.985, 1.742, 1.415], [1.24, 6.293, 11.49], [4.635, 8.678, 6.617], [4.253, 9.349, 9.255], [3.57, 4.756, 7.406], [1.455, 4.248, 9.557], [7.057, 9.605, 2.073], [5.028, 1.801, 3.552], [7.395, 4.171, 5.583], [7.065, 5.067, 0.735], [7.886, 8.159, 5.131], [2.908, 1.939, 6.551], [10.517, 4.819, 10.249], [8.251, 10.185, 11.203], [10.771, 11.913, 0.292], [6.31, 0.744, 9.569], [0.035, 10.514, 5.552], [0.065, 6.793, 3.381]], "Ta": [[6.341, 2.792, 4.577], [6.019, 5.361, 2.255], [2.813, 3.763, 5.619], [9.307, 3.602, 9.475]], "W": [[2.186, 5.445, 8.433], [3.895, 9.912, 7.633], [1.568, 8.06, 11.236], [5.365, 0.846, 11.064], [11.85, 3.031, 2.858], [0.351, 0.751, 0.025]]}}, "structure_relaxed_by_dft": {"cubic_cell_side_angstrom": 11.846, "positions_angstrom": {"Bi": [[8.093, 2.469, 1.074], [5.501, 8.78, 0.439], [0.128, 4.4, 11.565], [11.712, 5.852, 5.678], [5.929, 8.543, 3.825], [5.675, 7.374, 8.541], [3.324, 2.378, 2.175], [7.088, 11.642, 6.141], [4.423, 1.65, 7.836], [2.365, 10.157, 1.781], [0.864, 1.966, 8.082], [9.799, 2.329, 6.04], [5.594, 11.603, 2.538], [8.521, 6.228, 11.251], [6.548, 4.207, 7.53], [9.757, 0.269, 8.935], [1.15, 0.289, 4.766], [2.12, 6.215, 2.725], [8.953, 10.302, 1.279], [11.756, 9.542, 7.573]], "Nb": [[0.176, 8.978, 4.027], [10.119, 6.929, 2.278], [7.993, 6.271, 5.256], [8.301, 9.027, 9.564]], "O": [[5.946, 10.691, 4.499], [11.119, 4.0, 4.125], [5.096, 11.171, 11.791], [4.67, 3.68, 5.258], [1.624, 11.365, 11.48], [10.426, 8.781, 3.004], [4.261, 4.559, 2.275], [10.502, 2.983, 1.582], [5.416, 7.075, 1.752], [1.078, 8.674, 9.569], [11.691, 8.023, 5.671], [6.464, 6.067, 3.929], [9.447, 10.06, 8.425], [8.304, 2.992, 7.706], [6.876, 9.061, 8.228], [9.181, 0.466, 6.851], [8.883, 7.743, 1.074], [1.25, 3.956, 6.781], [6.904, 7.57, 10.415], [2.058, 2.725, 3.959], [7.754, 4.824, 9.396], [11.754, 11.647, 8.441], [3.279, 0.156, 2.498], [11.843, 1.489, 6.192], [4.64, 11.41, 7.273], [3.72, 1.484, 10.433], [2.09, 10.033, 7.194], [5.925, 2.079, 0.353], [4.486, 9.597, 2.262], [8.846, 2.453, 10.742], [7.589, 1.286, 4.594], [6.893, 3.573, 2.939], [3.176, 8.436, 11.773], [0.493, 8.677, 0.497], [1.965, 8.492, 3.491], [1.149, 4.231, 2.032], [9.504, 7.692, 9.789], [11.484, 1.369, 3.635], [9.09, 6.046, 3.503], [10.626, 2.64, 8.198], [0.121, 1.838, 10.494], [0.945, 6.458, 7.644], [6.006, 1.73, 6.435], [9.57, 5.822, 6.172], [0.62, 10.682, 3.086], [10.645, 5.733, 0.93], [6.885, 6.27, 6.988], [2.283, 5.392, 4.676], [3.089, 6.489, 9.368], [7.952, 0.383, 1.472], [1.01, 1.679, 1.405], [1.286, 6.204, 11.411], [4.529, 8.522, 6.532], [4.127, 9.256, 9.175], [3.568, 4.673, 7.335], [1.482, 4.162, 9.511], [6.993, 9.519, 2.093], [4.968, 1.806, 3.504], [7.353, 4.13, 5.509], [7.048, 4.989, 0.715], [7.829, 8.082, 5.089], [2.871, 1.88, 6.411], [10.455, 4.831, 10.062], [8.151, 10.124, 11.076], [10.674, 11.722, 0.237], [6.253, 0.839, 9.471], [11.812, 10.427, 5.472], [0.073, 6.76, 3.297]], "Ta": [[6.296, 2.734, 4.553], [5.974, 5.293, 2.227], [2.778, 3.714, 5.551], [9.224, 3.596, 9.354]], "W": [[2.172, 5.36, 8.363], [3.82, 9.8, 7.535], [1.552, 7.976, 11.123], [5.295, 0.903, 10.974], [11.776, 2.993, 2.838], [0.378, 0.698, 11.844]]}}, "run_times": ["melt and quench on the learned potential PET-MAD-S 1.6 (with VASP's single points, to correct its pressure), 6 runs (97 to 102 atoms): 7,052 to 8,454 s each on 4 vCPUs (AMD EPYC).", "r²SCAN+rVV10 relaxation in VASP, 6 runs (97 to 102 atoms): 457 to 2,827 s each on 16 vCPUs (AMD EPYC, Intel Xeon).", "r²SCAN response to a field in VASP, 2 runs (102 atoms): 2,267 to 8,004 s each on 16 vCPUs (AMD EPYC).", "r²SCAN response to a field in VASP (again, by damped steps, as the Born charges had missed their sum rule) (102 atoms): 5,253 s on 16 vCPUs (AMD EPYC).", "r²SCAN+rVV10 force constants in VASP (102 atoms): 822 s on 16 vCPUs (AMD EPYC).", "r²SCAN+rVV10 elastic constants in VASP, 4 runs (97 to 102 atoms): 723 to 1,968 s each on 16 vCPUs (AMD EPYC, Intel Xeon).", "HSE06 levels in VASP, 4 runs (97 to 102 atoms): 267 to 430 s each on 16 vCPUs (AMD EPYC, Intel Xeon).", "r²SCAN optical spectrum in VASP, 4 runs (97 to 102 atoms): 733 to 1,125 s each on 16 vCPUs (AMD EPYC).", "r²SCAN response to a field in VASP, with no result, 2 runs: 6,127 to 8,034 s each on 16 vCPUs (AMD EPYC).", "r²SCAN+rVV10 elastic constants in VASP, with no result: 1,253 s on 16 vCPUs (AMD EPYC).", "r²SCAN response to a field in VASP (again, by damped steps, as the Born charges had missed their sum rule), with no result: 4,480 s on 16 vCPUs (AMD EPYC)."]}